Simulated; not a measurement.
{"subject": "A step of wet etching: the Si–H bond of Si(OH)–H on an edge of a ten-atom cage cut from silicon and capped with H, as on a (100) face, attacked in water by H₂SO₅, as an oxidant, with 3 further water molecules", "context": "The cluster is a free molecule that stands for one site of silicon, with no lattice to hold it. The etchant is met in sulfuric acid with H₂O₂. Clusters and etchants are crossed systematically, so this needn't be a workable etch, and one step's rate isn't a film's etch rate.", "cluster_smiles": "O[Si:1]1([H:2])[SiH]2[SiH2][SiH]3[SiH2][SiH]([SiH2]2)[SiH2][SiH]1[SiH2]3", "etchant_smiles": "[OH:3][O:4]S(O)(=O)=O", "numbered_atoms": "1 is the centre, 2 leaves it, and 3 or an atom like it attacks, and parts from 4. Protons on N, O, S and halogens are free to move, so the names are of the starting forms.", "total_charge": 0, "method": {"search": "A learned potential (OrbMol-v2), with a correction for the solvent that we fitted to DFT, searched at random for the complexes, intermediates and saddles, with protons passing directly or by way of the other molecules. It kept only paths on which the named etchant breaks the named bond, though a water may bind the centre too, and which leave the cluster's other bonds whole. So an attack by another of the molecules, on another bond or on a capping group may be faster. Most of that search ran on a quicker network that we taught to copy the potential, which then refined the lowest. A further search sought only a 1,2-shift, in which the oxidant's O binds one end of the bond, and the other end moves on to it as the oxidant splits. All structures are closed shells, so no path by way of radicals, or of the solid's own electrons and holes, was searched.", "structures_and_vibrations": "B3LYP-D4 in PySCF, in a C-PCM continuum of water with SMD's radii (but at least 2 Å for metals), then converged the lowest candidates, followed each saddle downhill to both its ends by relaxations in short steps, and gave the vibrations, by differences of its forces. Its basis is def2-SVP on H to F, and def2-TZVP on heavier atoms without the main groups' f functions, with diffuse functions on N, chalcogens and halogens. Every structure, vibration and energy here is from DFT or beyond. ", "energies": "Final energies are single points by PySCF, in the def2-TZVPD basis with density fitting, in SMD's continuum of water at 25 °C, with SMD18's radii for Br and I and at least 2 Å for each metal. Elements past Kr have def2's scalar-relativistic core potentials, and there is no other relativity, no spin–orbit coupling and no counterpoise correction. The second continuum is C-PCM, with 1.2 times the van der Waals radii (1.32 Å for H, and at least 2.4 Å for metals) and no surface tensions. The values in a vacuum are on the same structures. There most ions with two or more negative charges don't bind their last electrons, which only the basis holds in. CCSD(T) is a composite estimate of its basis limit in a vacuum, with ωB97M-V's solvation energy added: Hartree–Fock in quadruple zeta, MP2's correlation extrapolated from triple and quadruple zeta (both by PySCF), and Psi4's DLPNO-CCSD(T) less its local MP2 in triple zeta, with its normal cut-offs, but for a tight one on pairs and looser ones on triples. The bases are jun-cc-pV(n+d)Z for H, B to F and Al to Cl, cc-pwCVnZ for the d block, and aug-cc-pwCVnZ less its highest diffuse shell for the heavier p block, with core potentials from Cu on. The d block's outer cores and the heavier p block's d shells are correlated, and other cores are frozen. On 14 small reactions of ours, the local approximation was 0.014 eV (0.6% of their mean size) from canonical CCSD(T) on average, and at most 0.04 eV (3%), and bound every complex a little too weakly.", "charges_and_bond_orders": "Charges, Wiberg's bond orders (both in intrinsic atomic orbitals) and frontier levels are ωB97M-V's in SMD. Atoms are numbered by their lines in that point's own structure, and angles are in degrees.", "free_energies": "A free energy adds to each method's energy the zero-point and thermal terms of a rigid rotor and harmonic oscillator, with Grimme's free-rotor entropy for soft modes, at 1 mol/L. Each state is the lowest arrangement that was found for it, with no symmetry number or entropy of conformers, so values are for one bond. Changes of conformer and of hydrogen bonds, the moves of protons away from an intermediate's centre or within the reactants' and products' complexes, and a metal's uptake of water are all taken to be fast.", "barriers_and_rates": "The barrier is the largest rise in free energy along the path, from the separate reactants, their complex, or any intermediate that is reached before that rise's top. B3LYP-D4, with estimated thermal terms, judges which minima off the path are so reached. But where such a minimum seemed deep enough to raise the barrier, and its way in lay within about 30 kJ/mol of that top, ωB97M-V at 25 °C settles it for all methods. Every method's barrier is along the path that is lowest by ωB97M-V, which needn't be its own lowest. Rates are Eyring's, with no tunnelling or recrossing. The continuum is that of pure water at 25 °C at every temperature, which is a rough stand-in for a hot or concentrated bath, and its own entropy is counted in the energy. Bringing molecules together costs a gas's entropy here, so a barrier from the separate reactants probably grows too fast with temperature, by roughly 15 kJ/mol in 100 K, and these rates give no reliable activation energy."}, "known_errors": "These calculations missed their check against measurements, in every method. On 31 measured rates of molecules in water, ωB97M-V's barriers are 13 kJ/mol (17%) off on average, which is over a hundredfold in rate. It orders 49 of 53 clearly different pairs of molecules' rates rightly, but its differences are about as far off as the measured ones are large. Against 19 etch rates of Si, Ge and their compounds, each taken as one site's barrier, it's 27 kJ/mol (30%) off, and orders only 16 of 21 clear pairs rightly, so it doesn't predict selectivities. Its 22 activation energies are 30 kJ/mol (51%) too low on average. No molecule tested an oxidation, fluoride's attack on Si, or any bond of Si or Ge but Si–O, and nothing tested HfO₂, ZrO₂, a low-k film or any III–V compound but AlN. For Si–Si and Si–H bonds, ωB97M-V's barriers are 4 kJ/mol (5%) off on average against five etch rates of silicon, in baths with no oxidant. In our oxidations by peroxides, ωB97M-V is on average 14 kJ/mol (about 12% of the barrier) above CCSD(T) at 100 highest saddles whose O–O is over 1.7 Å, by up to 49, but on average level with it at 292 shorter ones. So a barrier with a long O–O is probably too high, and its choice between two mechanisms with unlike O–O lengths is unreliable. The products' complex is the lowest oxidised form that was found, which may lie further steps beyond the last saddle. In our own tests, three new searches in place of the one, with an earlier and less thorough way of following them up, moved 102 barriers by 4 kJ/mol (6%) on average, 13 of them by over 10, and by at most 26. Converging and vibrating the structures again in a triple-zeta basis on every atom moved 21 smaller cases' barriers by 1.2 kJ/mol (1.4%) on average, and by at most 4. The forces leave out the grid's response. Adding it, on a finer grid, moved 34 structures' free energies by 0.3 kJ/mol on average (0.4% of a typical barrier), and by at most 3.", "separate_reactants": {"about": "The zero of every level is the cluster alone at 1 mol/L, and the etchant together with its waters at 1 mol/L, each in the continuum. That leaves out the coming together of HSO₅⁻ and H₃O⁺ from a dilute bath, whose free energy is +20 kJ/mol by ωB97M-V at 1 mol/L, from three waters round each.", "cluster": {"centre": "Si2", "centre's_charge": 0.74, "centre's_neighbours": [{"atoms": "Si2–H13", "group": "H, which leaves", "length_ang": 1.492, "bond_order": 0.9, "charge": -0.15}, {"atoms": "Si2–O1", "group": "OH", "length_ang": 1.675, "bond_order": 0.75, "charge": -0.9, "hydrogen_bonds_accepted": 0, "angle_from_the_leaving_atom": 110}, {"atoms": "Si2–Si3", "group": "SiH(Si)(Si)", "length_ang": 2.344, "bond_order": 0.97, "charge": 0.01, "angle_from_the_leaving_atom": 110}, {"atoms": "Si2–Si10", "group": "SiH(Si)(Si)", "length_ang": 2.351, "bond_order": 0.94, "charge": -0.02, "angle_from_the_leaving_atom": 109}], "highest_filled_eV": -9.195, "lowest_empty_eV": 0.374}, "etchant_with_its_waters": {"molecules": "HSO₅⁻ + H₃O⁺ + 2 H₂O", "highest_filled_eV": -10.793}}, "mechanism": "oxidation in one step", "lowest_path_found": [{"point": "the reactants' complex", "molecules": "Si₁₀H₁₆O + HSO₅⁻ + H₃O⁺ + 2 H₂O", "free_energy_at_25_C_kJ_per_mol": {"ωB97M-V": 13.9, "PBE0-D3(BJ)": 8.2, "r²SCAN-D4": 10.8, "LC-ωPBE-D3(BJ)": 10.8, "ωB97M-V in C-PCM": 14.1}, "energy_without_thermal_terms_by_ωB97M-V_kJ_per_mol": -43.7, "centre": "Si2", "centre's_charge": 0.72, "centre's_neighbours": [{"atoms": "Si2–H3", "group": "H, which leaves", "length_ang": 1.489, "bond_order": 0.92, "charge": -0.14}, {"atoms": "Si2–O1", "group": "OH", "length_ang": 1.68, "bond_order": 0.73, "charge": -0.85, "hydrogen_bonds_accepted": 1, "angle_from_the_leaving_atom": 106}, {"atoms": "Si2–Si4", "group": "SiH(Si)(Si)", "length_ang": 2.35, "bond_order": 0.95, "charge": -0.01, "angle_from_the_leaving_atom": 107}, {"atoms": "Si2–Si11", "group": "SiH(Si)(Si)", "length_ang": 2.348, "bond_order": 0.96, "charge": -0.0, "angle_from_the_leaving_atom": 109}]}, {"point": "saddle 1", "what": "Between the two ends of its descents, Si2–O13 forms, H3–O13 forms, Si2–H3 breaks, O13–O14 breaks, H39 moves from O19 to O16 and H40 moves from O13 to O19.", "unstable_mode_per_cm": "794i", "that_mode_mostly_changes": ["H3–O13", "Si2–H3"], "free_energy_at_25_C_kJ_per_mol": {"ωB97M-V": 127.0, "PBE0-D3(BJ)": 93.7, "r²SCAN-D4": 64.5, "LC-ωPBE-D3(BJ)": 142.9, "ωB97M-V in C-PCM": 131.2}, "energy_without_thermal_terms_by_ωB97M-V_kJ_per_mol": 73.6, "centre": "Si2", "centre's_charge": 0.74, "centre's_neighbours": [{"atoms": "Si2–H3", "group": "H, which leaves", "length_ang": 1.571, "bond_order": 0.65, "charge": -0.05}, {"atoms": "Si2–O1", "group": "OH", "length_ang": 1.678, "bond_order": 0.74, "charge": -0.83, "hydrogen_bonds_accepted": 1, "angle_from_the_leaving_atom": 106}, {"atoms": "Si2–Si4", "group": "SiH(Si)(Si)", "length_ang": 2.339, "bond_order": 0.96, "charge": 0.01, "angle_from_the_leaving_atom": 110}, {"atoms": "Si2–Si11", "group": "SiH(Si)(Si)", "length_ang": 2.346, "bond_order": 0.95, "charge": 0.01, "angle_from_the_leaving_atom": 106}, {"atoms": "Si2–O13", "group": "OH(O)", "length_ang": 2.895, "bond_order": 0.09, "charge": -0.42, "hydrogen_bonds_accepted": 0, "angle_from_the_leaving_atom": 16}], "other_changing_bonds": [{"atoms": "H3–O13", "length_ang": 1.449, "bond_order": 0.24}, {"atoms": "O13–O14", "length_ang": 1.74, "bond_order": 0.64}]}, {"point": "the products' complex", "molecules": "Si₁₀H₁₅SO₅⁻ + H₃O⁺ + 3 H₂O", "free_energy_at_25_C_kJ_per_mol": {"ωB97M-V": -436.8, "PBE0-D3(BJ)": -436.1, "r²SCAN-D4": -426.0, "LC-ωPBE-D3(BJ)": -448.2, "ωB97M-V in C-PCM": -433.8}, "energy_without_thermal_terms_by_ωB97M-V_kJ_per_mol": -499.8, "centre": "Si2", "centre's_charge": 1.04, "centre's_neighbours": [{"atoms": "Si2–H3", "group": "H(O), which leaves", "length_ang": 3.799, "bond_order": 0, "charge": 0.41}, {"atoms": "Si2–O1", "group": "OH", "length_ang": 1.651, "bond_order": 0.8, "charge": -0.87, "hydrogen_bonds_accepted": 1}, {"atoms": "Si2–Si4", "group": "SiH(Si)(Si)", "length_ang": 2.338, "bond_order": 0.95, "charge": 0.0}, {"atoms": "Si2–Si11", "group": "SiH(Si)(Si)", "length_ang": 2.346, "bond_order": 0.92, "charge": -0.02}, {"atoms": "Si2–O16", "group": "O(S)", "length_ang": 1.706, "bond_order": 0.65, "charge": -0.94, "hydrogen_bonds_accepted": 0}]}], "barrier": {"at_25_C_kJ_per_mol": {"ωB97M-V": 127.0, "PBE0-D3(BJ)": 93.7, "r²SCAN-D4": 64.5, "LC-ωPBE-D3(BJ)": 142.9, "ωB97M-V in C-PCM": 131.2}, "range_over_the_methods_kJ_per_mol": 78.4, "that_range_as_percent_of_ωB97M-V's_barrier": 62, "by_ωB97M-V_it_runs": "from the separate reactants to saddle 1", "its_parts_by_ωB97M-V_kJ_per_mol": {"energy_in_a_vacuum": 46.9, "the_continuum": 26.7, "zero_point_energy": -2.3, "thermal_enthalpy": 1.1, "minus_T_times_entropy": 54.6}, "the_same_rise_by_the_structures'_B3LYP-D4_kJ_per_mol": 87.4}, "rates": [{"celsius": 25, "barrier_by_ωB97M-V_kJ_per_mol": 127.0, "log10_of_the_rate_per_second_with_1_mol_per_L_of_etchant_with_its_parts_together": {"ωB97M-V": -9.5, "PBE0-D3(BJ)": -3.6, "r²SCAN-D4": 1.5, "LC-ωPBE-D3(BJ)": -12.2, "ωB97M-V in C-PCM": -10.2}}, {"celsius": 80, "barrier_by_ωB97M-V_kJ_per_mol": 137.6, "log10_of_the_rate_per_second_with_1_mol_per_L_of_etchant_with_its_parts_together": {"ωB97M-V": -7.5, "PBE0-D3(BJ)": -2.6, "r²SCAN-D4": 1.7, "LC-ωPBE-D3(BJ)": -9.8, "ωB97M-V in C-PCM": -8.1}}, {"celsius": 130, "barrier_by_ωB97M-V_kJ_per_mol": 147.3, "log10_of_the_rate_per_second_with_1_mol_per_L_of_etchant_with_its_parts_together": {"ωB97M-V": -6.2, "PBE0-D3(BJ)": -1.8, "r²SCAN-D4": 1.9, "LC-ωPBE-D3(BJ)": -8.2, "ωB97M-V in C-PCM": -6.7}}], "net_reaction": {"about": "That bond's reaction with the neutral reagent, between separate molecules in the continuum with no explicit water, each at 1 mol/L but for water, which is pure. The path's own products may differ from these, as by taking up water. Against eight measured equilibria, ωB97M-V's net reactions are 28 kJ/mol (109%) too favourable for the four in which HF replaces a borate's OH, and 6 (47%) off on average for the rest.", "smiles": "O=S(=O)(O)OO + O[SiH]1[SiH]2[SiH2][SiH]3[SiH2][SiH]([SiH2]2)[SiH2][SiH]1[SiH2]3 >> O=S(=O)(O)O + O[Si]1(O)[SiH]2[SiH2][SiH]3[SiH2][SiH]([SiH2]2)[SiH2][SiH]1[SiH2]3", "free_energy_at_25_C_kJ_per_mol": {"ωB97M-V": -454.6, "PBE0-D3(BJ)": -446.9, "r²SCAN-D4": -442.8, "LC-ωPBE-D3(BJ)": -458.6, "CCSD(T)": -461.7, "ωB97M-V in C-PCM": -451.3}, "energy_without_thermal_terms_by_ωB97M-V_kJ_per_mol": -461.1}, "other_saddles_or_held_points": {"about": "These are the structures' own B3LYP-D4 energies, with no thermal terms, above the reactants' complex. None is on the paths above.", "list": [{"between": ["the products' complex", "a side reaction's product"], "is_a_saddle": true, "energy_kJ_per_mol": 70.6, "changing_bonds_ang": ["O–Si 1.90", "Si–H 1.58", "H–O 1.80", "O–O 1.66", "O–H 1.02"]}, {"between": ["the products' complex", "an adduct"], "is_a_saddle": true, "energy_kJ_per_mol": 101.0, "changing_bonds_ang": ["Si–H 1.55", "H–O 1.82", "O–O 1.66", "O–H 1.49", "O–H 1.07", "O–H 1.03", "O–H 1.41"]}, {"between": ["the reactants' complex", "the products' complex"], "is_a_saddle": true, "energy_kJ_per_mol": 109.2, "changing_bonds_ang": ["Si–H 1.57", "H–O 1.67", "O–O 1.74", "O–H 1.42", "O–H 1.06"]}]}, "starts_in_the_search": 12509, "doubts": ["Some of these results are doubtful; see the notes after them."], "series": ["Si–H on cages cut from silicon, in which what changes is the site", "Si(OH)–H on an edge of a ten-atom cage cut from silicon and capped with H, as on a (100) face with each etchant"], "structures_ang": {"the separate cluster": ["O -1.976 -3.058 0.695", "Si -0.884 -2.355 -0.363", "Si 1.015 -1.841 0.912", "Si 2.613 -0.806 -0.463", "Si 1.733 1.164 -1.385", "Si 1.101 2.618 0.346", "Si -0.516 1.591 1.704", "Si 0.389 -0.368 2.629", "Si -2.395 1.059 0.401", "Si -1.772 -0.402 -1.326", "Si -0.151 0.630 -2.676", "H -2.850 -3.300 0.350", "H -0.534 -3.320 -1.445", "H 1.585 -3.091 1.494", "H 3.022 -1.736 -1.552", "H 3.824 -0.490 0.345", "H 2.763 1.818 -2.243", "H 0.550 3.876 -0.231", "H 2.293 2.974 1.164", "H -0.912 2.523 2.800", "H 1.577 -0.027 3.460", "H -0.615 -1.022 3.514", "H -2.979 2.306 -0.166", "H -3.434 0.418 1.254", "H -2.968 -0.747 -2.151", "H -0.719 1.867 -3.280", "H 0.240 -0.282 -3.787"], "the reactants' complex": ["O 0.088 -2.306 0.266", "Si -0.143 -1.482 -1.180", "H 0.044 -2.495 -2.255", "Si 1.475 0.190 -1.512", "Si 1.252 0.851 -3.758", "Si -0.901 1.713 -4.128", "Si -1.235 3.578 -2.742", "Si -1.006 2.941 -0.494", "Si 1.159 2.097 -0.179", "Si -2.607 1.302 0.016", "Si -2.300 -0.573 -1.363", "Si -2.523 0.097 -3.606", "O 0.905 0.476 3.604", "O 0.085 -0.253 2.678", "S -1.063 -1.145 3.500", "O -0.323 -1.981 4.431", "O -1.952 -0.202 4.133", "O -1.610 -1.851 2.349", "O 1.591 -3.814 3.662", "O 3.277 -0.435 2.330", "O 2.335 -2.672 1.510", "H -0.561 -2.170 0.999", "H 2.837 -0.377 -1.288", "H 1.492 -0.313 -4.656", "H 2.265 1.894 -4.081", "H -1.041 2.114 -5.558", "H -2.594 4.142 -2.977", "H -0.238 4.636 -3.068", "H -1.211 4.130 0.385", "H 1.399 1.802 1.256", "H 2.148 3.129 -0.599", "H -3.967 1.855 -0.234", "H -2.524 0.929 1.451", "H -3.313 -1.621 -1.047", "H -2.374 -1.086 -4.499", "H -3.881 0.669 -3.825", "H 0.624 1.399 3.443", "H 0.862 -3.231 3.977", "H 1.184 -4.681 3.509", "H 1.482 -2.512 0.984", "H 2.547 0.033 2.787", "H 3.550 0.153 1.608", "H 2.055 -3.173 2.370", "H 2.710 -1.759 1.800"], "saddle 1": ["O -1.277 -0.254 1.937", "Si -0.887 -0.233 0.305", "H -1.316 1.186 -0.214", "Si 1.429 -0.480 0.092", "Si 1.936 -2.629 0.896", "Si 0.767 -4.236 -0.356", "Si 1.353 -4.043 -2.622", "Si 0.800 -1.905 -3.421", "Si 1.973 -0.291 -2.185", "Si -1.510 -1.552 -3.191", "Si -2.130 -1.787 -0.938", "Si -1.547 -3.913 -0.122", "O -1.546 2.579 0.112", "O -1.947 4.252 0.375", "S -1.383 4.724 1.767", "O 0.086 4.669 1.691", "O -1.906 6.073 1.888", "O -1.902 3.812 2.800", "O 0.770 3.519 -0.787", "O 1.625 2.741 2.930", "O -0.594 1.712 3.562", "H 1.537 2.926 -0.801", "H 2.117 0.570 0.893", "H 3.401 -2.863 0.777", "H 1.561 -2.720 2.334", "H 1.123 -5.596 0.142", "H 2.816 -4.271 -2.781", "H 0.632 -5.076 -3.415", "H 1.174 -1.790 -4.859", "H 3.438 -0.499 -2.340", "H 1.639 1.078 -2.662", "H -1.876 -0.191 -3.669", "H -2.260 -2.552 -3.998", "H -3.580 -1.507 -0.740", "H -2.287 -4.951 -0.891", "H -1.944 -4.015 1.309", "H -2.177 -0.514 2.200", "H 1.199 3.481 2.436", "H 0.859 4.038 0.038", "H -0.666 2.823 -0.324", "H -1.164 2.502 3.269", "H 2.116 2.234 2.263", "H 0.378 2.011 3.337", "H -0.830 0.938 2.965"], "the products' complex": ["O -0.020 2.344 -0.575", "Si -0.210 0.714 -0.387", "H 2.034 1.257 -3.403", "Si 1.402 -0.129 1.082", "Si 0.884 0.456 3.292", "Si -1.257 -0.339 3.830", "Si -1.336 -2.668 3.541", "Si -0.858 -3.223 1.309", "Si 1.305 -2.458 0.808", "Si -2.470 -2.232 -0.084", "Si -2.404 0.099 0.172", "Si -2.824 0.675 2.409", "O 2.943 1.434 -3.001", "O -1.696 0.670 -3.180", "S -0.369 0.077 -3.320", "O 0.214 -0.074 -1.839", "O -0.367 -1.265 -3.860", "O 0.574 0.982 -3.992", "O -1.851 3.314 -2.235", "O 3.750 -0.830 -2.071", "O 2.516 3.140 -1.174", "H -0.704 2.823 -1.128", "H 2.740 0.394 0.684", "H 0.932 1.936 3.448", "H 1.897 -0.138 4.206", "H -1.572 0.004 5.247", "H -0.349 -3.321 4.445", "H -2.692 -3.168 3.905", "H -0.906 -4.705 1.144", "H 2.280 -3.122 1.716", "H 1.673 -2.802 -0.594", "H -3.814 -2.756 0.286", "H -2.211 -2.589 -1.505", "H -3.399 0.767 -0.709", "H -2.763 2.155 2.564", "H -4.197 0.232 2.778", "H 3.270 0.549 -2.603", "H 3.064 2.997 -0.386", "H -1.964 2.459 -2.703", "H -2.709 3.488 -1.816", "H 3.000 -1.446 -2.024", "H 4.066 -0.755 -1.156", "H 1.589 2.936 -0.890", "H 2.808 2.120 -2.231"]}, "notes_on_the_results": {"doubts": ["The structures' own method gives a barrier 40 kJ/mol lower, so ωB97M-V's own saddle may lie elsewhere."]}, "run_times": ["search by a learned potential (OrbMol-v2) plus a model of solvation, 2 runs (44 atoms): 735 to 895 s each on 32 vCPUs (AMD EPYC).", "convergence of saddles, with the descents to their ends, by B3LYP-D4 in C-PCM water, in PySCF, 5 runs (44 atoms): 5,443 to 9,813 s each on 32 vCPUs (AMD EPYC, Intel Xeon).", "relaxation of the lowest candidates by B3LYP-D4 in C-PCM water, in PySCF, 6 runs (44 atoms): 1,213 to 12,675 s each on 32 vCPUs (AMD EPYC, Intel Xeon).", "vibrations by B3LYP-D4 in C-PCM water, in PySCF, 22 runs (27 to 44 atoms): 805 to 4,946 s each on 32 vCPUs (AMD EPYC, Intel Xeon).", "def2-TZVPD single points in PySCF, in four functionals in SMD water, and in ωB97M-V also in C-PCM and a vacuum, 8 runs (44 atoms): 1,259 to 2,932 s each on 16 vCPUs (AMD EPYC, Intel Xeon).", "search by a learned potential (OrbMol-v2) plus a model of solvation, 5 runs (17 to 28 atoms): 56 to 750 s each on 16 vCPUs (AMD EPYC, Intel Xeon).", "relaxation of the lowest candidates by B3LYP-D4 in C-PCM water, in PySCF, 2 runs (27 to 28 atoms): 231 to 405 s each on 16 vCPUs (AMD EPYC).", "relaxation of the lowest candidates by B3LYP-D4 in C-PCM water, in PySCF, 2 runs (17 atoms): 199 to 1,300 s each on 8 vCPUs (AMD EPYC).", "vibrations by B3LYP-D4 in C-PCM water, in PySCF, 2 runs (17 atoms): 233 to 281 s each on 16 vCPUs (AMD EPYC).", "def2-TZVPD single points in PySCF, in four functionals in SMD water, and in ωB97M-V also in C-PCM and a vacuum, 4 runs (7 to 17 atoms): 83 to 347 s each on 4 vCPUs (AMD EPYC).", "search by a learned potential (OrbMol-v2) plus a model of solvation, 2 runs (7 to 8 atoms): 141 to 193 s each on 4 vCPUs (AMD EPYC).", "relaxation of the lowest candidates by B3LYP-D4 in C-PCM water, in PySCF, 2 runs (7 to 8 atoms): 51 to 68 s each on 4 vCPUs (AMD EPYC).", "vibrations by B3LYP-D4 in C-PCM water, in PySCF, 2 runs (7 to 8 atoms): 86 to 151 s each on 4 vCPUs (AMD EPYC).", "def2-TZVPD single points in PySCF, in four functionals in SMD water, and in ωB97M-V also in C-PCM and a vacuum, 2 runs (27 to 28 atoms): 688 to 810 s each on 8 vCPUs (AMD EPYC, Intel Xeon)."]}